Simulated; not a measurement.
{"formula": "CaCu3Ge", "space_group": "Cmcm", "property": "optical response and colour of a metal", "method": {"name": "r²SCAN", "program": "dft", "known_error": "In our tests on 21 metals, its reflectance near 633 nm missed the measured one by 4 percentage points in the median, but by 19 to 28 in copper, TiN and AuAl₂, and in an earlier test by 38 in VN."}, "notes": ["The spectrum is that of independent particles, without local fields or spin–orbit coupling. The free electrons' damping isn't calculated, but taken as 0.1 eV. The transitions between bands are smeared by 0.1 eV, and their lifetimes, which would smooth peaks and dips, are left out.", "A reflectance is a flat surface's at normal incidence, and the colour is that of its mirror reflection in daylight. They and ε are means over polarisations. The film is free-standing and has that mean ε, and the sunlight is AM1.5G. The sphere is far smaller than the wavelength, and a value for a range is a mean over photon energy.", "r²SCAN puts the filled d bands of Cu too high, so any transitions from them begin too low, in a true metal by some tenths of an eV.", "The lowest plasmon is taken as the first energy at which ε₁ rises through zero with an ε₂ under 2, or under 5 if that zero is sharp. The strongest peak of energy loss can lie far higher. Over 8 eV ε₁ often grazes zero, so the plasmon can be many eV wide, and another zero could have counted. Its energy hasn't been tested against measurement."], "values": {"unscreened_plasma_energy_of_free_electrons_eV": 4.18, "least_unscreened_plasma_energy_over_polarisations_eV": 3.93, "polarisation_of_plasmon_and_onset": "along b", "lowest_plasmon_eV": 13.14, "interband_onset_eV": null, "reflectance_percent": {"450 nm": 58, "550 nm": 63, "633 nm": 67, "650 nm": 68}, "permittivity_at_633_nm": {"ε1": -11, "ε2": 15}, "interband_ε2": {"0.5 eV": 86, "0.75 eV": 57, "1 eV": 49, "1.25 eV": 31, "1.5 eV": 19, "2 eV": 14, "3 eV": 6.2, "5 eV": 6.4}, "plasmonic_quality_−ε1/ε2_at_633_nm": 0.75, "colour_CIELAB": {"L*": 84, "a*": 0, "b*": 6, "C*": 6}, "sunlight_absorbed_by_an_opaque_piece_percent": 32, "daylight_through_a_10_nm_film_percent": 33, "width_of_hyperbolic_range_eV": 0.0, "absorption_of_a_small_sphere_in_water_um2_per_um3": {"400 to 700 nm": 27, "700 to 1350 nm": 4.3}, "mean_interband_ε2_from_800_to_2500_nm": 45}, "structure": {"cell": {"a": 5.995, "b": 9.744, "c": 5.727}, "sites": [["Ca", "4c", 0, 0.2341, 0.25], ["Cu", "4c", 0, 0.8957, 0.25], ["Cu", "8e", 0.2839, 0, 0], ["Ge", "4c", 0, 0.6508, 0.25]], "relaxed_in": "r²SCAN", "starting_structure": "a calculated one from the Alexandria database"}, "ground_state": {"method": "r²SCAN", "program": "dft", "energy_above_hull_meV_per_atom": 105, "magnetic_order": "none"}, "notes_on_the_results": {"notes": ["The free electrons' plasma energy is 4.18 eV (3.9 along a, 4.4 along b and 4.2 along c). The plasmon is given for light polarised along b, where the crystal conducts best. That polarisation's ε₁ first rises through zero at 3.73 eV, but with an ε₂ of 5.0 that is too damped to count as a plasmon. With such a loss a zero counts only if its width is under a fifth of its energy, and this one's width is 1.28 eV. The lowest zero that is sharp, or has little loss, is the plasmon at 13.14 eV.", "Up to 8 eV, the mean ε₂ of the transitions between bands has a local peak of 6.5 at 4.9 eV. For light polarised along b, the ε₂ of the transitions between bands is already over 1 at 0.3 eV, the lowest energy that is looked at, so no onset is given. A clear window, in which it stays under 1 just above the plasmon, is looked for only where the plasmon lies under 5 eV.", "At 633 nm, depending on the polarisation, it reflects 67% along a, 71% along b and 64% along c, a contrast of 7 points.", "Between 0.5 and 5 eV, a small sphere of it in water absorbs with its most prominent peak at 3.54 eV, where its cross-section for each volume is 62 μm² per μm³ and ε is −2.4 + 4.7i for the polarisation that absorbs most. The sphere's plasmon needs ε₁ near −3.5 and a small ε₂.", "From 4.08 eV to 5.05 eV, ε₁ is negative for one polarisation and positive for another, and that is the widest of several such stretches. But to count as hyperbolic it has to be larger in size than ε₂ in both, and no such range is 0.05 eV wide. Within that stretch it comes nearest at 4.61 eV, where ε is 0.91 + 5.7i along a, −0.39 + 6.5i along b and −1.0 + 6.4i along c."]}, "run_times": {"this_property": ["r²SCAN single point with independent-particle optics (10 atoms, 384 k-points, 192-point k-mesh for the optics, 145 bands, k·p interpolation between the k-points): 2.8 min on 4 vCPUs (Intel Xeon)."]}}